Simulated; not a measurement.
{"formula": "Mn2Hf3S8", "space_group": "C2/m", "property": "magnetic ground state among collinear orders", "method": {"name": "r²SCAN", "program": "dft", "known_error": "On insulators without a U in our tests, it told rightly whether a magnet has a net moment or is an antiferromagnet in 124 of 135, missed measured ordered moments by 0.4 μB on average, and gave an order to 9 of 22 that really have none. Its competing phases and elements may have used any of our builds. Put on one zero, their energies agreed within 0.13 meV per atom in nine of ten, but about one magnetic run in fifty ended in another state."}, "notes": ["The moments are spins alone, and a site's is that within a sphere whose radius is about 0.4 of its atom's shortest bond.", "A label such as S3 counts that element's sites, in the structure's order.", "The values with spin–orbit coupling rest on a further run, with no atom moved and the spins started along c. All the others leave it out."], "caution": "Some of these results are doubtful; see the notes after them.", "structure": {"cell": {"a": 12.002, "b": 7.289, "c": 6.407, "beta": 95.86}, "sites": [["Mn", "4i", 0.2822, 0, 0.9371], ["Hf", "2a", 0, 0, 0], ["Hf", "4h", 0, 0.254, 0.5], ["S", "4i", 0.1173, 0, 0.3493], ["S", "4i", 0.3813, 0, 0.6271], ["S", "8j", 0.1262, 0.2385, 0.851]], "relaxed_in": "r²SCAN", "starting_structure": "a calculated one from the Alexandria database"}, "values": {"magnetic_order": "antiferromagnetic", "kind_of_order_is_decided_in_this_method": true, "net_moment_μB_per_formula_unit": 0.0, "site_moments_μB": {"Mn": [4.23, -4.23], "S3": [0.03, -0.03]}, "with_spin_orbit": {"sizes_of_spin_moments_μB": {"Mn": 4.23}}, "without_it_on_the_same_k_points": {"sizes_of_spin_moments_μB": {"Mn": 4.23}}, "list_of_orders": [{"order": "the ground state's order (spins opposed in none of the Mn–Mn pairs at 3.83 Å, all at 5.21 Å and none at 6.41 Å)", "energy_meV_per_magnetic_atom": -11.9}, {"order": "spins opposed in none of the Mn–Mn pairs at 3.83 Å, none at 5.21 Å and all at 6.41 Å", "energy_meV_per_magnetic_atom": -10.9}, {"order": "spins opposed in half of the Mn–Mn pairs at 3.83 Å, none at 5.21 Å and all at 6.41 Å", "energy_meV_per_magnetic_atom": -7.8}, {"order": "spins opposed in none of the Mn–Mn pairs at 3.83 Å, all at 5.21 Å and all at 6.41 Å", "energy_meV_per_magnetic_atom": -6.6}, {"order": "spins opposed in all of the Mn–Mn pairs at 3.83 Å, all at 5.21 Å and none at 6.41 Å", "energy_meV_per_magnetic_atom": -4.7}, {"order": "parallel spins", "energy_meV_per_magnetic_atom": 0}]}, "ground_state": {"method": "r²SCAN", "program": "dft", "energy_above_hull_meV_per_atom": 40}, "notes_on_the_results": {"notes": ["By their coarse meshes of k-points, the list's energies can be several meV off.", "Spins are parallel out to 3.83 Å, and opposed in all of the Mn–Mn pairs at 5.21 Å and in none at 6.41 Å. The spins form alternating (101) layers, 2.7 Å apart.", "This is the lowest state found from 12 collinear starts. The list's distances and energies, per Mn, are from rougher runs with fewer k-points, on the structure relaxed from parallel spins. With the full k-points, and relaxed only where that promised a gain, this state lies 11.9 meV per Mn below parallel spins. Relaxing this order promised next to no gain, so its structure is the one to which the parallel start relaxed. The list leaves out further states, from −6.2 up.", "Without a U, the gap in r²SCAN of a compound with moments on an open d shell can be several times too narrow."]}}